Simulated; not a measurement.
{"formula": "Ba2HfSe2S2", "space_group": "I4/mmm", "property": "point defect", "of": {"defect": "F on Se's site"}, "method": {"name": "r²SCAN+rVV10 supercell at one k-point, searched from several starting structures in PBEsol, corrected for its size, and set against HSE06's band edges", "program": "VASP 6.6.1, with our DFT code for the band edges and the permittivity, and pydefect 0.10.1 for the correction"}, "notes": ["Charges from +1 to −1 were calculated, in a supercell of 56 atoms whose images lie 9.9 Å apart. There, at one mean-value k-point, away from Γ, VASP relaxed ten defect structures with PBEsol, and then, with r²SCAN+rVV10, the best at each charge that the defect held. A relaxation stops, often at its first step in the second functional, once it is predicted to gain under 4 meV more in the first or 8 meV in the second, and that gain is counted. One that runs out of steps may have up to 50 meV left. The size correction (after Kumagai and Oba) uses a static permittivity of 17 to 30 by axis.", "Only the nearest neighbours are listed, so longer bonds may be left out.", "The remaining notes are on the crystal's structure and ground state.", "With spin–orbit coupling a gap in r²SCAN+rVV10 is usually too narrow, so it needn't be nearer the real one than the gap without."], "caution": "Some of these results are doubtful; see the notes after them.", "structure": {"cell": {"a": 4.939, "c": 16.352}, "sites": [["Ba", "4e", 0, 0, 0.3611], ["Hf", "2a", 0, 0, 0], ["Se", "4e", 0, 0, 0.1644], ["S", "4c", 0, 0.5, 0]], "relaxed_in": "r²SCAN+rVV10", "starting_structure": "a calculated one from the Alexandria database"}, "values": {"host_band_gap_eV": 1.41, "stable_charges": [1, 0], "transition_levels": [{"charges": "+1/0", "above_valence_band_eV": 1.4, "below_conduction_band_eV": 0.01, "kind": "shallow donor"}], "formation_energy_with_fermi_level_at_valence_band_top_eV": {"+1": -0.98, "0": 0.41}, "formation_energy_with_fermi_level_in_mid_gap_eV": -0.28, "growth_for_these_energies": {"favours_the_defect": "most", "chemical_potentials_from_elements_at_0_K_eV": {"F": -5.14, "Se": -2.29}, "in_equilibrium_with": ["solid BaSe from the Materials Project", "solid HfS from the Materials Project", "solid Ba₂HfF₈ (structure by analogy)", "solid Ba₄HfS₆ (structure by analogy)"]}}, "ground_state": {"method": "r²SCAN+rVV10", "program": "our DFT code", "energy_above_hull_meV_per_atom": 0, "magnetic_order": "none"}, "notes_on_the_results": {"notes": ["Aligned by the mean electrostatic potential, HSE06's valence-band top lies 0.30 eV below r²SCAN+rVV10's, and its conduction-band bottom 0.12 eV above r²SCAN+rVV10's, whose gap is 0.99 eV with the supercell's settings. These values leave out spin–orbit coupling, which narrows the ground state's gap by 0.11 eV. Unless it is said below, a deep level stays put while those edges move, so its depth changes by that edge's shift.", "The level (+1/0) is shallow: no deeper state of its electron was found by a search that began in PBEsol, and a hydrogen-like model with a calculated band mass of 0.28 free-electron masses binds it by under 0.01 eV.", "At a charge of +1, it has 1 Hf at 2.05 Å and 4 Ba at 3.54 to 3.64 Å, where Se had 1 Hf at 2.69 Å and 5 Ba at 3.22 to 3.52 Å (of which 1 Ba is now 3.85 Å away), and lies 0.6 Å off the site.", "With the Fermi level at the valence-band top, the formation energy is 2.93 eV at a charge of −1. By these runs that charge is never stable, and in a larger cell the defect may not keep it.", "F₂ is taken as no richer than at 1000 K and 1 bar, and all else is at 0 K. With the Fermi level less than 0.98 eV above the valence-band top its energy is below zero, so it would form until it had pushed the Fermi level back.", "The remaining notes are on the crystal's structure and ground state.", "At its size, the gap in r²SCAN+rVV10 is typically 20 to 40% too narrow, by our tests, and can be under half the real one."], "on_the_method": {"known_error": "Twenty donors' levels were 0.15 eV from measured ones on average, but the seven deeper than 0.1 eV were 0.4 off and the worst 1.4; formation energies were 0.5 eV off for Schottky and Frenkel pairs, nearly all in halides, and a like calculation of neutral oxygen vacancies was 0.8 eV off."}}, "run_times": {"this_property": ["Our DFT code, r²SCAN single point, 2 runs (7 atoms): 9 s (75 k-points) and 11 s (243 k-points) on 4 vCPUs (AMD EPYC).", "Our DFT code, r²SCAN single point with band energies, 2 runs (7 atoms, 147 k-points): 10 s (bands at 7 k-points) and 16 s (bands at 65 k-points) on 4 vCPUs (AMD EPYC).", "Our DFT code, HSE06 single point with band energies (7 atoms, 72 k-points, bands at 1 k-point): 33 s on 16 vCPUs (AMD EPYC).", "Our DFT code, r²SCAN single point with band energies (7 atoms, 147 k-points, bands at 4 k-points): 15 s on 4 vCPUs (Intel Xeon).", "Our DFT code, r²SCAN DFPT Γ-point phonons, permittivity and Born charges with their ground state (7 atoms, 147 k-points, further k-points of its own for the field's response): 24 s on 16 vCPUs (AMD EPYC).", "pydefect, finite-size charge corrections, 11 runs: 2 to 3 s each on 4 vCPUs, summing to 25 s.", "Its runs, timed or not, include those on the perfect crystal, and any on an element, but not those behind its hull of competing phases."]}}